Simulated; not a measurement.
{"formula": "Sc3NiZn", "space_group": "Cmcm", "property": "altermagnetism and spin splitting", "method": {"name": "r²SCAN", "program": "dft", "known_error": "Its classing of a given order agreed with a second analysis for all 137 antiferromagnets in our tests, so it is as sure as the calculated order and structure."}, "caution": "The crystal's structure or ground state is in some doubt; see the notes after the results.", "values": {"is_altermagnet": false, "largest_spin_moment_within_a_sphere_μB": 0.27}, "structure": {"cell": {"a": 4.585, "b": 17.674, "c": 4.59}, "sites": [["Sc", "4c", 0, 0.0667, 0.25], ["Sc", "4c", 0, 0.2497, 0.25], ["Sc", "4c", 0, 0.4322, 0.25], ["Ni", "4c", 0, 0.6603, 0.25], ["Zn", "4c", 0, 0.8425, 0.25]], "relaxed_in": "r²SCAN", "starting_structure": "a calculated one from the Alexandria database"}, "ground_state": {"method": "r²SCAN", "program": "dft", "energy_above_hull_meV_per_atom": 61, "magnetic_order": "antiferromagnetic", "kind_of_order_is_decided_in_this_method": false}, "notes_on_the_results": {"notes": ["In the calculated order, spins are parallel out to 4.03 Å, and opposed in all of the Ni–Ni pairs at 4.54 Å and in none at 4.59 Å. The real crystal's pattern can be another.", "It isn't an altermagnet, since a translation takes one spin's atoms to the other's, which makes the two spins' bands the same at every k-point. None of the orders that were searched is one.", "The remaining notes are on the crystal's structure and ground state.", "The magnetic order is undecided, since the lowest states are too close to rank with confidence. DFT often gives a metal weak moments that the real one lacks, so this one's may not be real."]}}